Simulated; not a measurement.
{"formula": "Zn2Mo3O8", "space_group": "P6_3mc", "property": "relaxed structure and ground state", "method": {"name": "optB86b-vdW", "program": "VASP 6.6.1", "in_general": "The crystal is relaxed with density functional theory in VASP, a plane-wave PAW code, using optB86b-vdW, a nonlocal van der Waals functional, with spin. DFT starts from a learned potential's guess (PET-MAD or PET-OMat) where that lies near the starting structure, and from the starting structure too where the guess goes far. A few collinear magnetic orders are tried wherever a moment survives, and the relaxation keeps the starting symmetry unless such an order lowers it. All this is at 0 K, for perfectly ordered crystals, without zero-point energy, spin–orbit coupling or a Hubbard U. VASP gives the energies, forces and stresses, and our own optimiser moves the atoms and the cell, with the stress corrected for the finite cutoff."}, "structure": {"cell": {"a": 5.779, "c": 9.953}, "sites": [["Zn", "2b", "1/3", "2/3", 0], ["Zn", "2b", "1/3", "2/3", 0.4325], ["Mo", "6c", 0.1456, 0.8544, 0.699], ["O", "2a", 0, 0, 0.057], ["O", "2b", "1/3", "2/3", 0.8043], ["O", "6c", 0.166, 0.834, 0.3166], ["O", "6c", 0.4884, 0.5116, 0.5845]], "relaxed_in": "optB86b-vdW", "starting_structure": "a measured one from the Crystallography Open Database", "before_relaxation": {"space_group": "P6_3mc", "cell": {"a": 5.784, "c": 9.9}, "sites": [["Zn", "2b", "1/3", "2/3", 0], ["Zn", "2b", "1/3", "2/3", 0.4353], ["Mo", "6c", 0.146, 0.854, 0.6986], ["O", "2a", 0, 0, 0.0567], ["O", "2b", "1/3", "2/3", 0.8034], ["O", "6c", 0.1672, 0.8328, 0.3152], ["O", "6c", 0.4884, 0.5116, 0.5823]]}}, "values": {"volume_Å3_per_atom": 11.07, "density_g_per_cm3": 6.31, "formation_energy_eV_per_atom": -1.962, "band_gap_eV": 1.67, "least_direct_gap_eV": 1.69, "magnetic_order": "none"}, "measured": ["Measured at an unlisted temperature: a = 5.784 Å and c = 9.900 Å (Abe et al., Journal of Solid State Chemistry, 2009; COD 1563740). The relaxed volume is 0.4% larger. In the measured cell, the relaxed fractional coordinates put every atom within 0.04 Å of its measured place."], "notes_on_the_results": {"notes": ["Relaxed Zn₂Mo₃O₈: space group P6_3mc, 26 atoms in the primitive cell, 11.07 Å³ per atom, 6.31 g/cm³", "Neighbours: Zn1 has 4 O (1 at 1.95 and 3 at 1.97 Å) [ZnO₄ tetrahedron, angles 103 to 115°]. Zn2 has 6 O (3 at 2.03 and 3 at 2.17 Å) [ZnO₆ octahedron, angles 77 to 96°]. Mo has 6 O at 1.96 to 2.15 Å and 2 Mo at 2.53 Å [MoO₆ octahedron, angles 79 to 101°]. O1 has 3 Mo at 2.03 Å. O2 has 1 Zn at 1.95 Å and 3 Mo at 2.15 Å. O3 has 2 Mo at 1.96 Å and 1 Zn at 2.03 Å. O4 has 2 Zn at 1.97 and 2.17 Å and 2 Mo at 2.08 Å. The shortest Zn–Mo distance is 3.25 Å and Zn–Zn 3.40 Å.", "Formation energy: −1.962 eV per atom, from hcp Zn (space group P6_3/mmc), bcc Mo (space group Im-3m) and O₂ molecules.", "Magnetism: no moments survive from a start with parallel spins.", "Band gap (optB86b-vdW): 1.67 eV, indirect, from a point near k = (0.27, 0.26, 0) to M. The least direct gap is 1.69 eV, at a point near k = (0.43, 0, 0). Here k is in the reciprocal axes of the conventional cell."]}, "run_times": {"this_calculation": ["The learned potential PET-MAD, first guess at the structure, which DFT may not use (26 atoms): 13 s on 4 vCPUs (AMD EPYC).", "VASP, optB86b-vdW single point, 2 runs (26 atoms): 1.8 min (75 k-points) and 2.3 min (32 k-points, spin-polarised, light settings) on 32 vCPUs (AMD EPYC).", "The learned potential PET-OMat, finite-difference Hessian to precondition DFT's relaxation (26 atoms): 12 s on 4 vCPUs (AMD EPYC).", "VASP, optB86b-vdW relaxation (26 atoms, 32 k-points, 4 steps): 4.5 min on 32 vCPUs (AMD EPYC).", "VASP, optB86b-vdW single point with band energies (26 atoms, 48 k-points, bands at 88 k-points): 7.0 min on 32 vCPUs (AMD EPYC).", "Together these used 8.3 vCPU-hours."]}}